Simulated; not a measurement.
{"case": "Sb in place of Ge or Si at the interface of Si on Si₀.₇₅Ge₀.₂₅(001)", "method": "The results below are calculated by density functional theory, and not measured. Each follows the name of its functional. The learned potential PET-MAD relaxed 184 starting structures. From its lowest and displacements of the best, r²SCAN in our DFT code (PAW, 500 eV, Gaussian smearing of 0.1 eV) relaxed 23 to 0.02 eV/Å on a shifted 3×3 k-mesh, and gave the listed sites' values on 7×7. The cell keeps the clean superlattice's size. HSE06, also in our DFT code, ran on the whole cell at r²SCAN's structures. Its value is its difference from r²SCAN on 3×3, added to r²SCAN's. Taking that on 2×2 instead moves the energies and shifts that are given by up to 0.01 eV. Band edges are the bulk crystal's in the same functional, placed in the cell by the potential at its atoms. For the lower density, only each region's lowest site, and any undistorted rival of a distorted one, were relaxed again by r²SCAN in a wider cell, with spin where they had it and values on 4×4. The meshes leave a change of under about 0.03 eV between the densities unresolved. A site has spin only where a moment is given. Nothing has spin–orbit coupling.", "check_against_measurements": "Eight partition energies, of B, P and As between Si or Ge and SiGe and of Be and Zn at junctions on GaAs and InP, were compared with values worked out from measured concentrations, after scaling to the measured alloy where that differed. r²SCAN had the preferred side right in all eight and missed them by 0.05 eV (root mean square), and HSE06 by 0.07 eV, against 0.12 eV for guessing no preference. Arsenic was tested only against Ge, and the values on Si are means over two ordered alloys, of which that with 25% Ge gave P no preference. No measurement tested the segregation energies to the interface itself, the shifts, the offsets, any interstitial, any other dopant or host, or any other sort of junction.", "numerical_checks": "In 13 cases at such junctions, r²SCAN single points in VASP came within 0.02 eV of our DFT code's for one segregation energy each and any shift, and a finer k-mesh moved those by up to 0.02 eV. A longer search found no lower site for that energy. In eight more, with Li, Na, Cu, Br, Tl, Pb, Sc and Cd, r²SCAN in VASP came within 0.03 eV.", "limits": "This is one ordered interface at 0 K, with one dopant atom in each cell. It has no steps, dislocations, vacancies, clusters or second phases, which can dominate a real sample, and nothing tests whether so much of the dopant would dissolve.", "interface": "Calculated figures here are r²SCAN's, unless another method is named. The cell is a coherent (001) superlattice of 27 Å of Si₀.₇₅Ge₀.₂₅ and 27 Å of Si, in the diamond structure, at r²SCAN's lattice constant of Si₀.₇₅Ge₀.₂₅ (a = 5.495 Å). The Si is stretched by 0.9% in the plane. The Si₀.₇₅Ge₀.₂₅ is an ordered stand-in for the random alloy, in which every atom has one Ge and three Si neighbours. Its planes come in pairs, alternately of pure Si and half Ge, and it ends at both faces in one plane of pure Si. The atoms and the period were relaxed in r²SCAN from the ideal lattice's sites. No intermixed or stepped interface was tried, and there are no dislocations.", "definitions": "The segregation energy is that of the cell with Sb on the lowest site found at the interface, less that with it on the lowest found in one side's interior, both in place of Ge or Si. It is negative where the dopant prefers the interface, which reaches from about 3.7 Å under the boundary to 2.7 Å over it. The boundary is the height at which Si₀.₇₅Ge₀.₂₅, below, meets Si. The energies in sites count from that lowest site at the interface. Every cell is neutral and has one dopant, so in an interior too the dopants form a sheet. Its carriers can pass to the other side, 1 to 2 nm away, so that reference isn't a bulk crystal's at a set Fermi level. The shift is the rise that the dopant gives to the bands of Si against those of Si₀.₇₅Ge₀.₂₅, from the electrostatic potential at each side's deep atoms, followed along its slope to the boundary. Only one of the cell's two interfaces is doped. An offset is the edge of Si less that of Si₀.₇₅Ge₀.₂₅. Sb was also tried as an interstitial, with DFT only where the potential put that near the lowest. Sites that replace different atoms are compared at the chemical potentials that the crystals Si₃Ge and Si set.", "warnings": ["The alloy is one ordered arrangement. In r²SCAN two such alloys on Si departed from a steady trend with Ge by about 0.1 eV in the conduction offset and 0.06 eV in donors' energies, so smaller values needn't have a random alloy's sign."], "dopant_density_in_1e14_per_cm2": 1.66, "segregation_energy_eV": {"from the interior of Si₀.₇₅Ge₀.₂₅": {"r2SCAN": 0.0, "HSE06": 0.0}, "from the interior of Si": {"r2SCAN": -0.01, "HSE06": -0.01}}, "band_offset_shift_eV": {"r2SCAN": null, "HSE06": null}, "lowest_site_at_the_interface": {"relaxed_in": "r2SCAN", "place": "the third atomic layer of Si₀.₇₅Ge₀.₂₅", "sort": "in place of Ge", "height_over_the_boundary_A": -3.4, "neighbours": "3 Si at 2.57 Å and 1 Ge at 2.62 Å", "replaces_atom": 69}, "partition_energy_eV": {"inside Si less inside Si₀.₇₅Ge₀.₂₅": {"r2SCAN": 0.01, "HSE06": 0.01}}, "band_offsets_eV": {"r2SCAN": {"clean": {"valence": -0.06, "conduction": -0.06}}, "HSE06": {"clean": {"valence": -0.09, "conduction": -0.06}}}, "at_a_lower_density_in_r2SCAN": {"dopant_density_in_1e14_per_cm2": 0.83, "segregation_energy_eV": {"from the interior of Si₀.₇₅Ge₀.₂₅": 0.0, "from the interior of Si": 0.02}, "band_offset_shift_eV": null, "neighbours_at_the_interface": "3 Si at 2.57 Å and 1 Ge at 2.61 Å"}, "sites": [{"relaxed_in": "r2SCAN", "place": "the interior of Si₀.₇₅Ge₀.₂₅", "sort": "in place of Si", "height_over_the_boundary_A": -15.8, "neighbours": "3 Si at 2.56 to 2.57 Å and 1 Ge at 2.61 Å", "replaces_atom": 33, "counts_as_the_interface": false, "energy_eV": {"r2SCAN": 0.04}}, {"relaxed_in": "r2SCAN", "place": "the interior of Si₀.₇₅Ge₀.₂₅", "sort": "in place of Ge", "height_over_the_boundary_A": -14.4, "neighbours": "3 Si at 2.57 Å and 1 Ge at 2.61 Å", "replaces_atom": 37, "counts_as_the_interface": false, "energy_eV": {"r2SCAN": 0.0, "HSE06": 0.0}}, {"relaxed_in": "r2SCAN", "place": "the sixth atomic layer of Si₀.₇₅Ge₀.₂₅", "sort": "in place of Si", "height_over_the_boundary_A": -7.5, "neighbours": "3 Si at 2.57 Å and 1 Ge at 2.61 Å", "replaces_atom": 59, "counts_as_the_interface": false, "energy_eV": {"r2SCAN": 0.04}}, {"relaxed_in": "r2SCAN", "place": "the third atomic layer of Si₀.₇₅Ge₀.₂₅", "sort": "in place of Si", "height_over_the_boundary_A": -3.5, "neighbours": "3 Si at 2.56 to 2.57 Å and 1 Ge at 2.61 Å", "replaces_atom": 71, "counts_as_the_interface": true, "energy_eV": {"r2SCAN": 0.05}, "band_offset_shift_eV": {"r2SCAN": null}}, {"relaxed_in": "r2SCAN", "place": "the third atomic layer of Si₀.₇₅Ge₀.₂₅", "sort": "in place of Ge", "height_over_the_boundary_A": -3.4, "neighbours": "3 Si at 2.57 Å and 1 Ge at 2.62 Å", "replaces_atom": 69, "counts_as_the_interface": true, "energy_eV": {"r2SCAN": 0.0, "HSE06": 0.0}, "band_offset_shift_eV": {"r2SCAN": null, "HSE06": null}}, {"relaxed_in": "r2SCAN", "place": "the second atomic layer of Si₀.₇₅Ge₀.₂₅", "sort": "in place of Ge", "height_over_the_boundary_A": -2.0, "neighbours": "3 Si at 2.57 Å and 1 Ge at 2.62 Å", "replaces_atom": 73, "counts_as_the_interface": true, "energy_eV": {"r2SCAN": 0.0, "HSE06": 0.0}, "band_offset_shift_eV": {"r2SCAN": null, "HSE06": null}}, {"relaxed_in": "r2SCAN", "place": "the first atomic layer of Si₀.₇₅Ge₀.₂₅", "sort": "in place of Si", "height_over_the_boundary_A": -0.7, "neighbours": "3 Si at 2.57 Å and 1 Ge at 2.61 Å", "replaces_atom": 77, "counts_as_the_interface": true, "energy_eV": {"r2SCAN": 0.03}, "band_offset_shift_eV": {"r2SCAN": null}}, {"relaxed_in": "r2SCAN", "place": "the second atomic layer of Si", "sort": "in place of Si", "height_over_the_boundary_A": 2.0, "neighbours": "4 Si at 2.57 to 2.58 Å", "replaces_atom": 87, "counts_as_the_interface": true, "energy_eV": {"r2SCAN": 0.01}, "band_offset_shift_eV": {"r2SCAN": null}}, {"relaxed_in": "r2SCAN", "place": "the interior of Si", "sort": "in place of Si", "height_over_the_boundary_A": 12.8, "neighbours": "4 Si at 2.57 Å", "replaces_atom": 117, "counts_as_the_interface": false, "energy_eV": {"r2SCAN": 0.01, "HSE06": 0.01}}], "change_in_an_electrons_potential_energy": {"about": "In r²SCAN, with the dopant on that lowest site: the median over the other atoms in slices of 4 Å, against the deep atoms of Si₀.₇₅Ge₀.₂₅.", "height_over_the_boundary_A": [-25, -22, -19, -14, -10, -6, -2, 2, 6, 10, 14, 18, 22, 26], "eV": [0.09, 0.08, 0.06, 0.02, -0.06, -0.24, -0.25, -0.1, 0.03, 0.08, 0.1, 0.11, 0.11, 0.1]}, "why_null": ["For r²SCAN's shift, HSE06's shift, the lower density's shift and a shift in sites: the doped cell has a partly filled band or bent bands, so that the shift depends on where it's read."], "structures": {"about": "Cartesian positions in Å, both relaxed in r²SCAN. The doped one has the lowest site at the interface, and began from PET-MAD's relaxed structure. Atoms count from 1.", "cell": [[7.7711, 0.0, 0.0], [0.0, 7.7711, 0.0], [0.0, 0.0, 54.504]], "boundary_z": 27.49, "clean": ["Si 3.889 1.916 0.688", "Si 0.004 5.802 0.689", "Si 3.889 5.855 0.688", "Si 0.003 1.969 0.688", "Ge -0.028 0.000 2.053", "Ge 3.858 3.886 2.053", "Si 3.914 0.000 2.068", "Si 0.029 3.886 2.067", "Ge 1.962 0.000 3.456", "Ge 5.848 3.885 3.457", "Si 5.813 0.000 3.469", "Si 1.928 3.885 3.469", "Si 1.944 1.959 4.836", "Si 5.830 5.844 4.836", "Si 1.944 5.811 4.836", "Si 5.830 1.926 4.836", "Si 3.887 1.922 6.182", "Si 0.001 5.807 6.182", "Si 3.887 5.848 6.182", "Si 0.001 1.963 6.182", "Ge -0.022 -0.001 7.554", "Ge 3.863 3.885 7.553", "Si 3.906 0.000 7.556", "Si 0.021 3.885 7.557", "Ge 1.964 0.000 8.957", "Ge 5.849 3.885 8.956", "Si 5.809 -0.001 8.958", "Si 1.924 3.885 8.958", "Si 1.942 1.961 10.330", "Si 5.828 5.847 10.330", "Si 1.942 5.809 10.330", "Si 5.828 1.923 10.330", "Si 3.885 1.923 11.676", "Si -0.001 5.808 11.676", "Si 3.885 5.848 11.676", "Si -0.001 1.962 11.676", "Ge -0.023 -0.001 13.049", "Ge 3.862 3.885 13.049", "Si 3.903 0.000 13.050", "Si 0.018 3.885 13.050", "Ge 1.962 0.001 14.452", "Ge 5.848 3.886 14.452", "Si 5.807 0.000 14.451", "Si 1.921 3.886 14.451", "Si 1.941 1.963 15.825", "Si 5.825 5.848 15.825", "Si 1.940 5.809 15.825", "Si 5.826 1.924 15.824", "Si 3.883 1.924 17.171", "Si -0.003 5.810 17.170", "Si 3.883 5.848 17.171", "Si -0.003 1.963 17.170", "Ge -0.023 0.000 18.544", "Ge 3.862 3.886 18.544", "Si 3.902 0.001 18.543", "Si 0.016 3.886 18.543", "Ge 1.963 0.001 19.948", "Ge 5.847 3.886 19.947", "Si 5.805 0.001 19.944", "Si 1.919 3.886 19.944", "Si 1.940 1.965 21.319", "Si 5.826 5.849 21.319", "Si 1.940 5.808 21.319", "Si 5.825 1.923 21.319", "Si 3.882 1.927 22.665", "Si -0.003 5.813 22.665", "Si 3.882 5.846 22.665", "Si -0.003 1.960 22.665", "Ge -0.020 0.001 24.044", "Ge 3.865 3.887 24.044", "Si 3.900 0.001 24.032", "Si 0.014 3.886 24.032", "Ge 1.969 0.000 25.447", "Ge 5.855 3.885 25.448", "Si 5.799 0.000 25.433", "Si 1.913 3.886 25.433", "Si 1.939 1.969 26.813", "Si 5.825 5.856 26.812", "Si 1.939 5.802 26.813", "Si 5.825 1.916 26.813", "Si 3.882 1.950 28.161", "Si -0.003 5.835 28.162", "Si 3.882 5.821 28.161", "Si -0.003 1.936 28.161", "Si 0.005 0.000 29.520", "Si 3.891 3.885 29.520", "Si 3.876 0.000 29.507", "Si -0.009 3.886 29.508", "Si 1.943 0.000 30.871", "Si 5.829 3.885 30.871", "Si 5.824 0.000 30.859", "Si 1.938 3.885 30.859", "Si 1.941 1.946 32.217", "Si 5.827 5.831 32.217", "Si 1.941 5.825 32.217", "Si 5.827 1.940 32.217", "Si 3.884 1.944 33.569", "Si -0.001 5.829 33.568", "Si 3.884 5.827 33.568", "Si -0.002 1.942 33.569", "Si 0.000 0.000 34.921", "Si 3.885 3.886 34.921", "Si 3.883 0.000 34.919", "Si -0.002 3.886 34.919", "Si 1.942 0.000 36.273", "Si 5.828 3.885 36.273", "Si 5.827 0.000 36.271", "Si 1.941 3.885 36.271", "Si 1.942 1.943 37.624", "Si 5.827 5.829 37.623", "Si 1.942 5.828 37.623", "Si 5.827 1.942 37.623", "Si 3.885 1.943 38.975", "Si -0.001 5.828 38.975", "Si 3.885 5.828 38.975", "Si -0.001 1.943 38.975", "Si 0.000 0.000 40.326", "Si 3.885 3.885 40.327", "Si 3.885 0.000 40.327", "Si -0.001 3.886 40.327", "Si 1.942 0.000 41.678", "Si 5.828 3.886 41.678", "Si 5.828 0.000 41.678", "Si 1.943 3.886 41.678", "Si 1.943 1.943 43.030", "Si 5.828 5.828 43.030", "Si 1.943 5.829 43.030", "Si 5.828 1.943 43.030", "Si 3.886 1.943 44.381", "Si 0.000 5.828 44.381", "Si 3.886 5.829 44.381", "Si 0.000 1.943 44.382", "Si 0.000 0.000 45.732", "Si 3.886 3.886 45.732", "Si 3.886 0.000 45.734", "Si 0.001 3.886 45.734", "Si 1.942 0.001 47.084", "Si 5.828 3.886 47.084", "Si 5.830 0.001 47.085", "Si 1.945 3.886 47.086", "Si 1.944 1.942 48.437", "Si 5.829 5.828 48.436", "Si 1.944 5.830 48.436", "Si 5.829 1.944 48.436", "Si 3.887 1.941 49.788", "Si 0.001 5.826 49.788", "Si 3.887 5.831 49.788", "Si 0.001 1.946 49.788", "Si -0.001 0.001 51.133", "Si 3.885 3.886 51.133", "Si 3.890 0.000 51.146", "Si 0.004 3.886 51.146", "Si 1.938 0.000 52.485", "Si 5.823 3.886 52.485", "Si 5.837 0.000 52.498", "Si 1.952 3.886 52.497", "Si 1.946 1.936 53.843", "Si 5.832 5.821 53.844", "Si 1.946 5.836 53.843", "Si 5.831 1.950 53.844"], "doped": ["Si 3.874 1.908 0.704", "Si -0.012 5.793 0.704", "Si 3.874 5.847 0.704", "Si -0.012 1.961 0.704", "Ge -0.042 -0.008 2.065", "Ge 3.843 3.877 2.066", "Si 3.899 -0.008 2.080", "Si 0.014 3.877 2.080", "Ge 1.947 -0.008 3.465", "Ge 5.833 3.877 3.466", "Si 5.799 -0.008 3.478", "Si 1.913 3.877 3.478", "Si 1.929 1.951 4.842", "Si 5.815 5.837 4.842", "Si 1.929 5.804 4.842", "Si 5.815 1.918 4.842", "Si 3.872 1.913 6.185", "Si -0.014 5.799 6.186", "Si 3.872 5.841 6.185", "Si -0.013 1.955 6.186", "Ge -0.037 -0.008 7.554", "Ge 3.848 3.877 7.552", "Si 3.892 -0.008 7.557", "Si 0.007 3.877 7.557", "Ge 1.949 -0.009 8.955", "Ge 5.834 3.877 8.953", "Si 5.795 -0.009 8.956", "Si 1.910 3.877 8.954", "Si 1.929 1.954 10.325", "Si 5.813 5.838 10.325", "Si 1.929 5.800 10.325", "Si 5.813 1.916 10.325", "Si 3.871 1.915 11.669", "Si -0.015 5.798 11.666", "Si 3.871 5.839 11.669", "Si -0.015 1.955 11.666", "Ge -0.038 -0.009 13.031", "Ge 3.848 3.877 13.039", "Si 3.890 -0.009 13.039", "Si 0.005 3.877 13.039", "Ge 1.945 -0.009 14.434", "Ge 5.835 3.877 14.440", "Si 5.796 -0.009 14.434", "Si 1.907 3.877 14.440", "Si 1.924 1.950 15.807", "Si 5.816 5.842 15.808", "Si 1.924 5.803 15.808", "Si 5.816 1.911 15.808", "Si 3.870 1.906 17.142", "Si -0.016 5.801 17.155", "Si 3.870 5.847 17.143", "Si -0.016 1.953 17.155", "Ge -0.039 -0.009 18.528", "Ge 3.846 3.876 18.492", "Si 3.891 -0.009 18.524", "Si 0.005 3.877 18.524", "Ge 1.951 -0.009 19.933", "Ge 5.820 3.877 19.909", "Si 5.790 -0.008 19.932", "Si 1.920 3.877 19.908", "Si 1.956 1.966 21.291", "Si 5.785 5.831 21.292", "Si 1.956 5.788 21.290", "Si 5.785 1.923 21.292", "Si 3.870 1.926 22.673", "Si -0.016 5.675 22.568", "Si 3.870 5.827 22.674", "Si -0.015 2.077 22.569", "Sb -0.025 -0.010 24.069", "Ge 3.850 3.876 24.064", "Si 3.893 -0.009 24.027", "Si 0.002 3.876 24.075", "Ge 2.097 -0.009 25.599", "Ge 5.832 3.877 25.482", "Si 5.661 -0.009 25.571", "Si 1.909 3.877 25.467", "Si 1.933 1.995 26.890", "Si 5.800 5.818 26.887", "Si 1.934 5.759 26.890", "Si 5.801 1.935 26.886", "Si 3.869 1.955 28.243", "Si -0.019 5.825 28.221", "Si 3.868 5.798 28.244", "Si -0.019 1.929 28.221", "Si -0.010 -0.009 29.579", "Si 3.876 3.876 29.614", "Si 3.862 -0.009 29.571", "Si -0.023 3.877 29.572", "Si 1.928 -0.009 30.932", "Si 5.822 3.877 30.946", "Si 5.810 -0.009 30.921", "Si 1.917 3.877 30.933", "Si 1.924 1.934 32.281", "Si 5.815 5.825 32.281", "Si 1.924 5.820 32.280", "Si 5.815 1.928 32.281", "Si 3.870 1.934 33.626", "Si -0.016 5.824 33.632", "Si 3.870 5.820 33.626", "Si -0.016 1.930 33.632", "Si -0.015 -0.009 34.984", "Si 3.871 3.877 34.976", "Si 3.869 -0.009 34.977", "Si -0.016 3.877 34.977", "Si 1.929 -0.009 36.329", "Si 5.813 3.877 36.327", "Si 5.811 -0.009 36.328", "Si 1.928 3.877 36.325", "Si 1.928 1.935 37.676", "Si 5.813 5.819 37.676", "Si 1.928 5.819 37.676", "Si 5.813 1.934 37.676", "Si 3.871 1.935 39.025", "Si -0.015 5.819 39.024", "Si 3.871 5.819 39.025", "Si -0.015 1.934 39.024", "Si -0.015 -0.009 40.373", "Si 3.871 3.877 40.375", "Si 3.871 -0.009 40.373", "Si -0.015 3.877 40.373", "Si 1.928 -0.009 41.722", "Si 5.814 3.877 41.722", "Si 5.814 -0.009 41.722", "Si 1.928 3.877 41.722", "Si 1.929 1.934 43.071", "Si 5.814 5.820 43.071", "Si 1.929 5.820 43.071", "Si 5.814 1.934 43.071", "Si 3.872 1.934 44.420", "Si -0.014 5.819 44.420", "Si 3.872 5.820 44.420", "Si -0.014 1.934 44.420", "Si -0.014 -0.009 45.768", "Si 3.872 3.877 45.767", "Si 3.872 -0.009 45.769", "Si -0.013 3.877 45.769", "Si 1.928 -0.008 47.116", "Si 5.814 3.877 47.116", "Si 5.816 -0.008 47.118", "Si 1.930 3.877 47.118", "Si 1.930 1.933 48.466", "Si 5.815 5.819 48.466", "Si 1.930 5.821 48.466", "Si 5.815 1.935 48.466", "Si 3.873 1.932 49.815", "Si -0.013 5.817 49.815", "Si 3.873 5.823 49.815", "Si -0.013 1.937 49.815", "Si -0.015 -0.008 51.157", "Si 3.870 3.877 51.157", "Si 3.876 -0.008 51.170", "Si -0.010 3.877 51.170", "Si 1.923 -0.008 52.506", "Si 5.809 3.877 52.506", "Si 5.823 -0.008 52.519", "Si 1.937 3.877 52.519", "Si 1.931 1.927 53.862", "Si 5.817 5.813 53.862", "Si 1.931 5.827 53.862", "Si 5.817 1.942 53.862"]}, "run_times": ["r²SCAN relaxation in our DFT code, 28 runs (160 to 320 atoms): 93 to 359 s each on 16 vCPUs (AMD EPYC, Intel Xeon).", "search of the dopant's sites with the learned potential PET-MAD (160 atoms): 326 s on 16 vCPUs (Intel Xeon).", "r²SCAN single point in our DFT code, 31 runs (2 to 160 atoms): 8 to 447 s each on 16 vCPUs (AMD EPYC).", "HSE06 single point in our DFT code, 5 runs (160 atoms): 128 to 179 s each on 32 vCPUs (AMD EPYC).", "HSE06 single point in our DFT code, 7 runs (2 to 160 atoms): 9 to 118 s each on 16 vCPUs (AMD EPYC).", "r²SCAN single point in our DFT code, 4 runs (320 atoms): 146 to 357 s each on 32 vCPUs (AMD EPYC).", "r²SCAN band edges of a bulk crystal in our DFT code, 4 runs (2 to 8 atoms): 5 to 10 s each on 16 vCPUs (AMD EPYC).", "HSE06 band edges of a bulk crystal in our DFT code, 2 runs (2 to 8 atoms): 11 to 12 s each on 16 vCPUs (AMD EPYC)."]}